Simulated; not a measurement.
{"formula": "YSb", "space_group": "Fm-3m", "property": "a first look at the mean thermal expansion and, from orthorhombic up, each axis's", "method": {"name": "quasi-harmonic phonons in a learned potential, starting from the crystal as relaxed in r²SCAN+rVV10", "program": "the learned potential PET-OMat", "settings": {"potential": "PET-OMat"}, "run_in": "PET-OMat", "by_quantity": ["bulk modulus: PET-OMat, Reuss's bound at 300 K, on a structure that the potential relaxed and DFT didn't", "Grüneisen parameter, linear thermal expansion: PET-OMat, quasi-harmonic to first order, on a structure that the potential relaxed and DFT didn't, at 300 K", "heat capacity: PET-OMat, quasi-harmonic to first order, at constant pressure, on a structure that the potential relaxed and DFT didn't, at 300 K", "mean linear thermal expansion: PET-OMat, quasi-harmonic to first order, on a structure that the potential relaxed and DFT didn't"], "in_general": "The potential, not DFT, relaxes the crystal, whose phonons are calculated with it pulled and pushed. Grüneisen's relation gives the expansion, at the volume of 0 K. A potential's phonons can change erratically with strain. Which axis expands most is often wrong. The potential gives the forces and stresses. Our own scripts relax the crystal and take its compliance and force constants by finite differences, phonopy interpolates those, and the scripts sum over the modes.", "caveats": ["This first-order formula was chosen here over the full quasi-harmonic one because it matched measured expansions better, and this crystal may have been among those compared."]}, "notes": ["Thermal expansion, quasi-harmonic to first order, in the learned potential PET-OMat, which learned PBE. The potential itself relaxed the crystal, to 29.93 Å³ per atom, and every value here is for that structure, which DFT didn't relax. The phonons are on a dense mesh, with the crystal pulled and pushed a little. It leaves out electrons, spins, defects, melting and other changes of phase, and any anharmonicity beyond the modes' shift with strain."], "structure": {"cell": {"a": 6.184}, "sites": [["Y", "4a", 0, 0, 0], ["Sb", "4b", 0.5, 0.5, 0.5]], "relaxed_in": "r²SCAN+rVV10", "starting_structure": "a measured one from the Crystallography Open Database"}, "values": {"mean_linear_thermal_expansion_at_300_K_by_a_learned_potential_in_10⁻⁶/K": 11.2, "mean_linear_thermal_expansion_from_300_to_1000_K_by_a_learned_potential_in_10⁻⁶/K": 11.5, "mean_Grüneisen_parameter_at_300_K_by_a_learned_potential": 1.41, "thermal_pressure_coefficient_at_300_K_by_a_learned_potential_in_MPa/K": 1.89, "Reuss_bulk_modulus_at_300_K_by_a_learned_potential_in_GPa": "54.4 (and 56.7 at 0 K without vibrations)", "heat_capacity_at_constant_pressure_at_300_K_by_a_learned_potential_in_J/(K·mol_of_atoms)": 24.6, "thermal_expansion_along_a_at_300_K_by_a_learned_potential_in_10⁻⁶/K": 11.2, "thermal_expansion_along_b_at_300_K_by_a_learned_potential_in_10⁻⁶/K": 11.2, "thermal_expansion_along_c_at_300_K_by_a_learned_potential_in_10⁻⁶/K": 11.2}, "notes_on_the_results": {"notes": ["At 300 K the mean linear coefficient is 11.2 × 10⁻⁶/K. The mean coefficient is 8.6 at 100 K, 10.7 at 200 K, 11.4 at 400 K, 11.5 at 500 K, 11.6 at 700 K, 11.6 at 1000 K and 11.6 at 1300 K, and averages 11.5 from 300 to 1000 K. The modes and the stiffness are kept as at 0 K, so a real crystal's coefficient usually rises further when hot.", "At 300 K the coefficient is the mean Grüneisen parameter, 1.41, times the heat capacity, 1.34 J/(K cm³), over three times the bulk modulus, 56.0 GPa by Reuss's bound, all at the volume that zero-point motion gives at 0 K. The first two multiply to the thermal pressure coefficient, by which the pressure rises at fixed volume: 1.89 MPa/K.", "The lowest third of the modes, at 71 cm⁻¹ on average and with 56% of their kinetic energy on Sb, have a Grüneisen parameter of 0.63, and add 1.7 × 10⁻⁶/K to the mean coefficient. For the middle third (125 cm⁻¹, 56% on Sb) those are 1.73 and 4.6, and for the highest (158 cm⁻¹, 63% on Y) 1.88 and 4.9.", "Zero-point motion changes the static crystal's volume by +0.33%, and warming to 300 K by a further +0.75%. That takes the bulk modulus from the static crystal's 56.7 GPa to 54.4. The heat capacity at 300 K is 24.2 J/(K·mol of atoms) at constant volume, and 24.6 at constant pressure."]}, "run_times": {"this_calculation": ["The learned potential PET-OMat, relaxation (2 atoms): 9 s on 4 vCPUs (AMD EPYC).", "The learned potential PET-OMat, relaxation, and quasi-harmonic phonons in supercells (2-atom unit cell): 33 s on 4 vCPUs (AMD EPYC).", "Together these used 2.8 vCPU-minutes."]}}